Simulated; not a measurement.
{"formula": "PdSi64", "space_group": "P-43m", "property": "Bader charges", "method": {"name": "r²SCAN, with Bader's analysis of the density", "program": "our DFT code", "known_error": "In our tests on over 100 crystals, our DFT code's and VASP's mean charges of an element differed by 0.01 e in the median, and by about 0.3 e at most, in perchlorates, where our DFT code's match a calculation with all the electrons."}, "notes": ["Sites are numbered by element in the order of the structure's list, and are given only where an element's atoms differ by 0.05 e or more.", "A Bader charge is not an oxidation state: in a salt it's usually smaller, and in an alloy it also counts how the atoms share the space.", "Our own script averages the atoms' charges, and gives any maximum of the density on a bond between two like atoms of a non-metal or metalloid to those atoms.", "The remaining notes are on the crystal's structure and ground state.", "In an intermetallic compound, boride, carbide or silicide of a transition metal, the gap in r²SCAN can be too wide as well as too narrow."], "structure": {"cell": {"a": 10.911}, "sites": [["Pd", "1a", 0, 0, 0], ["Si", "4e", 0.1301, 0.1301, 0.1301], ["Si", "4e", 0.2533, 0.2533, 0.2533], ["Si", "4e", 0.625, 0.625, 0.625], ["Si", "4e", 0.7499, 0.7499, 0.7499], ["Si", "6f", 0.2519, 0, 0], ["Si", "6g", 0.2501, 0.5, 0.5], ["Si", "12h", 0.2499, 0.5, 0], ["Si", "12i", 0.1253, 0.1253, 0.6248], ["Si", "12i", 0.3758, 0.3758, 0.1246]], "relaxed_in": "r²SCAN", "starting_structure": "a calculated one from the Open Quantum Materials Database"}, "values": {"mean_charges_e": {"Pd": -0.41, "Si": 0.01}, "charges_of_unlike_sites_e": {"Si1": -0.01, "Si2": 0.06, "Si3": 0.0, "Si4": 0.01, "Si5": -0.02, "Si6": 0.0, "Si7": 0.0, "Si8": 0.02, "Si9": 0.0}, "mean_basin_volumes_Å3": {"Pd": 17.3, "Si": 20.0}}, "ground_state": {"method": "r²SCAN", "program": "our DFT code", "energy_above_hull_meV_per_atom": 27, "magnetic_order": "none"}, "run_times": {"this_property": ["Our DFT code, r²SCAN single point with Bader charges (65 atoms, 32 k-points): 34 s on 16 vCPUs (AMD EPYC)."]}}